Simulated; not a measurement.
{"formula": "V3CoIr6", "space_group": "P2_1/m", "property": "Mössbauer parameters", "of": {"nucleus": "193Ir"}, "method": {"name": "r²SCAN", "program": "dft", "known_error": "These runs use the DFT code's usual PAW data, as the ground state did."}, "notes": ["The hyperfine field rests on the calculated magnetic order, leaves out its orbital and dipolar parts, which can be as large, and isn't given as a value. It has hardly been tested at this nucleus, and may be several times off.", "Spin–orbit coupling is left out, which can move the gradients at and beside Ir. In our tests it moved some heavy elements' by next to nothing, and Bi's in Bi₂Se₃ by over half.", "The gradients are those of the magnetic state, whose order, uneven filling of the orbitals or slight distortion can give a site a gradient or an asymmetry that the structure's symmetry forbids.", "Where the asymmetry is near 1, the signs and Vzz's axis say little.", "The remaining notes are on the crystal's structure and ground state.", "r²SCAN puts the magnetic metals Cr, Fe and Co too low in energy beside many of their compounds, so one that has been made can seem unstable, most of all where that element is among its competing phases.", "r²SCAN can give a metal moments that are too large, or that the real one lacks, and can choose the wrong order."], "structure": {"cell": {"a": 7.173, "b": 4.284, "c": 9.37, "beta": 110.02}, "sites": [["V", "2e", 0.0898, 0.25, 0.2335], ["V", "2e", 0.298, 0.25, 0.0276], ["V", "2e", 0.6877, 0.25, 0.6273], ["Co", "2e", 0.9053, 0.25, 0.4351], ["Ir", "2e", 0.088, 0.25, 0.7235], ["Ir", "2e", 0.2863, 0.25, 0.5273], ["Ir", "2e", 0.4986, 0.25, 0.3303], ["Ir", "2e", 0.4989, 0.25, 0.8341], ["Ir", "2e", 0.7026, 0.25, 0.1348], ["Ir", "2e", 0.8921, 0.25, 0.9288]], "relaxed_in": "r²SCAN", "starting_structure": "a calculated one from the Alexandria database"}, "values": {"sites": {"Ir1": {"isomer_shift_mm_per_s": 0.95, "quadrupole_splitting_mm_per_s": -0.69, "Vzz_1e21_V_per_m2": -4.29, "asymmetry": 0.55, "Vzz_axis": "towards a neighbouring Ir", "contact_hyperfine_field_T": null}, "Ir2": {"isomer_shift_mm_per_s": 0.91, "quadrupole_splitting_mm_per_s": -1.02, "Vzz_1e21_V_per_m2": -6.42, "asymmetry": 0.41, "Vzz_axis": "at 76° to its shortest bond (to Co)", "contact_hyperfine_field_T": null}, "Ir3": {"isomer_shift_mm_per_s": 0.93, "quadrupole_splitting_mm_per_s": 1.03, "Vzz_1e21_V_per_m2": 6.14, "asymmetry": 0.72, "Vzz_axis": "at 78° to its shortest bond (to V)", "contact_hyperfine_field_T": null}, "Ir4": {"isomer_shift_mm_per_s": 0.84, "quadrupole_splitting_mm_per_s": -1.56, "Vzz_1e21_V_per_m2": -9.84, "asymmetry": 0.41, "Vzz_axis": "along b", "contact_hyperfine_field_T": null}, "Ir5": {"isomer_shift_mm_per_s": 0.9, "quadrupole_splitting_mm_per_s": 1.37, "Vzz_1e21_V_per_m2": 7.92, "asymmetry": 0.89, "Vzz_axis": "at 19° to its shortest bond (to V)", "contact_hyperfine_field_T": null}, "Ir6": {"isomer_shift_mm_per_s": 1.02, "quadrupole_splitting_mm_per_s": -1.26, "Vzz_1e21_V_per_m2": -7.32, "asymmetry": 0.85, "Vzz_axis": "along b", "contact_hyperfine_field_T": null}}, "mean_isomer_shift_mm_per_s": 0.93}, "ground_state": {"method": "r²SCAN", "program": "dft", "energy_above_hull_meV_per_atom": 58, "magnetic_order": "ferrimagnetic"}, "notes_on_the_results": {"notes": ["The parameters are for atoms at rest. Velocities are for the γ ray of 73 keV. The splitting has the sign of eQVzz, for the ground level's tabulated quadrupole moment Q of +751 mb (Stone, IAEA, INDC(NDS)-0833, 2021). A site's number counts its element's sites in the structure's order.", "At Ir1 the calculation gives a contact hyperfine field of −4.0 T, counted as positive along the crystal's net spin moment.", "At Ir2 the calculation gives a contact hyperfine field of −3.3 T, counted as positive along the crystal's net spin moment.", "At Ir3 the calculation gives a contact hyperfine field of +16.3 T, counted as positive along the crystal's net spin moment.", "At Ir4 the calculation gives a contact hyperfine field of +2.6 T, counted as positive along the crystal's net spin moment.", "At Ir5 the calculation gives a contact hyperfine field of −1.9 T, counted as positive along the crystal's net spin moment.", "At Ir6 the calculation gives a contact hyperfine field of +21.4 T, counted as positive along the crystal's net spin moment.", "By Löwdin's projections in the DFT code, Ir4's d orbitals hold 7.88 electrons, and dxy + dx²−y² − (dxz + dyz)/2 − dz² is +0.01, with z along the axis of Vzz; Ir5's d orbitals hold 7.90 electrons, and dxy + dx²−y² − (dxz + dyz)/2 − dz² is 0.00, with z along the axis of Vzz; Ir6's d orbitals hold 7.92 electrons, and dxy + dx²−y² − (dxz + dyz)/2 − dz² is −0.03, with z along the axis of Vzz. These counts move charge from anions to cations, so they compare only between sites with like neighbours, and to about 0.03 electron. A positive imbalance makes Vzz more positive, but uneven p orbitals, which aren't counted, often outweigh it.", "The isomer shift is against Ir metal, from the density at the nucleus by a straight line that is fitted to the measured shifts of 7 sites. So few sites make the known error itself unsure, and five of them are complex ions, which we calculated in salts of our own choice."]}, "run_times": {"this_property": ["r²SCAN single point with electric field gradients (20 atoms, 700 k-points, spin-polarised): 6.4 min on 16 vCPUs (Intel Xeon).", "r²SCAN single point with electric field gradients on a coarser k-mesh as a check (20 atoms, 320 k-points, spin-polarised): 3.7 min on 16 vCPUs (Intel Xeon).", "r²SCAN single point (20 atoms, 320 k-points, spin-polarised): 6.2 min on 16 vCPUs (Intel Xeon).", "Together these used 4.4 vCPU-hours."]}}